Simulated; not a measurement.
{"formula": "CrSn3Se6", "space_group": "R3", "property": "surface energy and work function", "of": {"face": "(1 0 -1 1)", "terminations": ["half a plane of Se, with Sn at 0.91 Å beneath it as cut", "half a plane of Se, with Sn at 0.21 Å beneath it as cut"]}, "method": {"name": "r²SCAN+rVV10 on a slab", "program": "dft", "known_error": "In our r²SCAN tests on four faces of Fe and Ni, work functions were 0.25 to 1.0 eV too low, and Fe's mean surface energy matched measurement; other magnets' are untested."}, "notes": ["The slab was started in the crystal's magnetic order, and no other was tried at the face.", "The surface stress is rough: in our test on one face of a metal, it went from 0.8 to 1.9 N/m with the mesh and the thickness.", "The moments are sizes, for each element's outermost atoms, however deep those lie. Each is within a sphere whose radius is about 0.4 of its atom's shortest bond, so a change in that bond at the face changes the value by that alone.", "The cut leaves half of one plane on each side, and a face that ends in a whole plane can have very different values.", "The cut breaks 12.2 Sn–Se (2.71 to 3.04 Å) and 1.1 Cr–Se (2.54 Å) bonds per nm², for the two new faces together.", "The slab's two sides differ, so its energy and stress are their means, and any pair of numbers is in the order of the terminations.", "The slab is bare and stoichiometric. A learned potential (PET-OMat) chose its cut and starting positions, from which r²SCAN+rVV10 relaxed it, with its middle held. A reconstruction may have been missed, and no other thickness was tried.", "The values leave out spin–orbit coupling.", "The remaining notes are on the crystal's structure and ground state.", "Without a U, r²SCAN+rVV10 can turn an insulating sulfide or selenide with moments into a metal, as r²SCAN did GaV₄S₈ in our tests, though most such metals had no gap in HSE06 either.", "r²SCAN+rVV10 can give a metal moments that are too large, or that the real one lacks, and can choose the wrong order."], "values": {"mean_surface_energy_J_per_m2": 0.45, "work_function_eV": [5.08, 5.19], "mean_tensile_surface_stress_averaged_over_directions_N_per_m": 0.6, "outer_atoms_move_out_from_slab_middle_A": [{"Se": -0.53}, {"Se": 0.19}], "moment_within_spheres_of_topmost_atoms_μB": [{"Cr": 2.89}, {"Cr": 2.82}], "their_moment_within_spheres_in_the_crystal_μB": [{"Cr": 2.82}, {"Cr": 2.82}]}, "structure": {"cell": {"a": 6.834, "c": 18.906}, "sites": [["Cr", "3a", 0, 0, 0], ["Sn", "3a", 0, 0, 0.2023], ["Sn", "3a", 0, 0, 0.4791], ["Sn", "3a", 0, 0, 0.6781], ["Se", "9b", 0.0493, 0.3426, 0.5908], ["Se", "9b", 0.0557, 0.6889, 0.7507]], "relaxed_in": "r²SCAN+rVV10", "starting_structure": "a calculated one from the Alexandria database", "slab": {"atoms": 40, "thickness_A": 11.3, "surface_cell": {"a": 7.44, "b": 12.19, "gamma": 95.4}}}, "ground_state": {"method": "r²SCAN+rVV10", "program": "dft", "energy_above_hull_meV_per_atom": 105, "magnetic_order": "ferromagnetic"}, "notes_on_the_results": {"notes": ["Another cut of this face gives 0.46 J/m², as the mean of its two sides."]}, "run_times": {"this_property": ["The learned potential PET-OMat, first guess at the structure, which DFT may not use (10 atoms): 35 s on 4 vCPUs (AMD EPYC).", "The learned potential PET-OMat, screening and relaxations of candidate slabs, 3 runs (at most 96 atoms): from 65 s (1 face) to 4.1 min (14 faces) on 16 vCPUs (AMD EPYC), summing to 6.5 min.", "r²SCAN+rVV10 relaxation in a fixed cell, 5 runs (spin-polarised, cell with vacuum): from 66 s (20 atoms, 36 k-points, 6 steps) to 7.8 min (40 atoms, 15 k-points, 9 steps) on 16 vCPUs, summing to 22 min.", "r²SCAN+rVV10 single point, 10 runs (spin-polarised): from 42 s (20 atoms, 64 k-points, cell with vacuum) to 8.6 min (40 atoms, 40 k-points, cell with vacuum) on 16 vCPUs, summing to 43 min.", "Together these used 19 vCPU-hours.", "These runs were for 5 cuts of its faces together."]}}